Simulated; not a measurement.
{"conductor": "CoSi2 (fluorite)", "grain_boundary": "asymmetric 61.9° boundary (1 -5 5)/(-7 -1 1) (Σ17)", "guest": "C", "series": ["One C atom in each repeat of the asymmetric 61.9° boundary (1 -5 5)/(-7 -1 1) (Σ17) of CoSi2 (fluorite)"], "method_of_the_energies": "Plane-wave PAW DFT in our DFT code, at 0 K, without vibrations or spin–orbit coupling. The periodic cell has 236 atoms, and two boundaries about 15 Å apart, which an inversion makes alike. r²SCAN relaxed its atoms (to 0.015 eV/Å, on a coarser mesh, and without the program's test for saddles) and its third vector. The energies are single points on a mesh of 20 k-points in the whole zone, in a single layer along the normal, with a Gaussian smearing of 0.15 eV extrapolated to none, and with the search for lower electronic states on. Those in PBEsol and RPBE are on r²SCAN's structures, scaled evenly to each method's own bulk volume. The plane waves fade out smoothly around 540 eV in r²SCAN, 510 eV in PBEsol and 510 eV in RPBE. The segregation energy is the cost of moving the guest to the boundary from the perfect crystal, so a negative one favours the boundary. In the perfect crystal the guest is taken as an added atom, and has the lowest of 8 forms that r²SCAN relaxed, in holes that a learned potential proposed, or from starts based on forms that our separate searches had found in other cells. That cell is fixed, and has 144 sites and 80 k-points. Any of the host's formula units that are gained or lost count at the bulk's energy. The clean boundary has the same cutoffs and k-points.", "method_of_the_resistance": "Landauer transmission at zero bias between two semi-infinite perfect crystals, from plane-wave PAW DFT in our DFT code, in r²SCAN, PBEsol and LAK (the meta-GGA of Lebeda, Aschebrock and Kümmel), all on one structure. The junction's potential comes from a slab of 358 atoms, with about 15 Å or more of each crystal, k-points that span 38 Å or more, a Gaussian smearing of 0.1 eV and no search for lower electronic states. Each crystal's potential comes from a bulk run of its own. The plane waves fade out smoothly around 540 eV in r²SCAN, 510 eV in PBEsol and 570 eV in LAK. The conductance per area, G, is averaged over the electrons' energies at 300 K, with the atoms at rest, and is summed over 58 inequivalent k-points in r²SCAN, on a fixed mesh of 14×8. With G₁ and G₂ the perfect crystals' ballistic conductances, the specific resistance is 1/G − (1/G₁ + 1/G₂)/2, a formula that takes the arriving electrons' directions to be randomised. 1 fΩ m² is 10⁻¹⁵ Ω m². The junction is one boundary of the periodic cell, cut midway to the next on each side, and not relaxed again. The program's second, refined self-consistent run was left out.", "structure_found_by": "The clean boundary is the lowest that r²SCAN relaxed after a search on learned potentials. The learned potential PET-MAD relaxed one C atom in each of 222 of the boundary's holes, which gave 107 unlike sites that lie within 4 Å of its plane and beside a disturbed atom. This series takes that potential's three lowest, and others spread evenly over its ranks. This one was number 97 from the lowest, and r²SCAN relaxed it, with no annealing. The guests repeat with the cell.", "tests": "For three lone O and C atoms at such boundaries in Ru and Cu, finer meshes at the boundary changed the segregation energy by at most 0.025 eV (2.5%). A finer sum over k-points, with 15 Å of each crystal in place of 11, changed the added resistance by at most 3% of itself. Thicker grains weren't tested with a guest. Without one, grains about 1.7 times as thick changed the resistance by 7% in MoSi2, by 4% in Cu and by under 2% in seven other conductors. On 15 ordered grain boundaries in 11 conductors, 25 Å of each crystal in the slab changed the resistance by at most 0.5%. As a second code, SIESTA with TBtrans repeated 21 of our smaller general boundaries and faults in PBEsol, on the same structures and by the same formula. Of those, 9 had guests, and all were drawn at random. Our DFT code's whole resistance differed from SIESTA's by a median 0.9%, and by at most 19%.", "lab_check": "We found no usable measurement of what a known amount of an impurity adds to a boundary's resistance. On elemental metals' clean boundaries this method missed its lab check, as in earlier studies, since real polycrystals resisted up to several times as much. These energies haven't been compared with measurements.", "geometry": {"chosen": "At random, from the boundaries with unlike planes on the two sides that fit a small periodic cell, are turned by over 15° and lie over 10° from a symmetric one, leaving out those near Σ3 to Σ11. It stands for a general boundary, but isn't a draw from a real film's.", "lower grain": {"plane": "(1 -5 5)", "along_x": "[0 -1 -1]"}, "upper grain": {"plane": "(-7 -1 1)", "along_x": "[0 -1 -1]"}, "disorientation_deg": 61.9, "that_smallest_equivalent_rotation's_axis_from_the_boundary's_normal_deg": 37, "sigma": 17, "largest_strain_of_either_grain_in_the_plane_percent": 0.0, "r²SCAN_lattice_constants_A": [5.316, 5.316, 5.316]}, "doubts": ["Some of these results are doubtful; see the notes after them."], "guests_per_nm2": 0.99, "segregation_energy_eV": {"r²SCAN": 1.48, "PBEsol": 1.5, "RPBE": 1.18}, "resistance": {"r²SCAN": {"specific_resistance_fOhm_m2": 3.13, "conductance_per_fOhm_m2": 0.228, "perfect_crystal's_ballistic_conductance_per_fOhm_m2": {"lower grain": 0.8, "upper grain": 0.792}, "percent_of_channels_reflected": {"lower grain": 71.5, "upper grain": 71.2}, "percent_that_must_reflect_for_want_of_a_channel_at_the_same_wavevector_of_this_cell": {"lower grain": 6.0, "upper grain": 5.0}, "change_in_the_resistance_on_every_other_k_point_percent": 1.0}, "PBEsol": {"specific_resistance_fOhm_m2": 2.97, "conductance_per_fOhm_m2": 0.237, "perfect_crystal's_ballistic_conductance_per_fOhm_m2": {"lower grain": 0.806, "upper grain": 0.801}, "percent_of_channels_reflected": {"lower grain": 70.6, "upper grain": 70.4}, "percent_that_must_reflect_for_want_of_a_channel_at_the_same_wavevector_of_this_cell": {"lower grain": 6.0, "upper grain": 5.0}, "change_in_the_resistance_on_every_other_k_point_percent": 1.3}, "LAK": {"specific_resistance_fOhm_m2": 3.32, "conductance_per_fOhm_m2": 0.2182, "perfect_crystal's_ballistic_conductance_per_fOhm_m2": {"lower grain": 0.796, "upper grain": 0.784}, "percent_of_channels_reflected": {"lower grain": 72.6, "upper grain": 72.2}, "percent_that_must_reflect_for_want_of_a_channel_at_the_same_wavevector_of_this_cell": {"lower grain": 6.0, "upper grain": 5.0}, "change_in_the_resistance_on_every_other_k_point_percent": 0.6}}, "its_range_across_methods_as_percent_of_their_mean": 10.9, "resistivity_that_one_such_boundary_across_a_line_every_10_nm_would_add_uOhm_cm": {"r²SCAN": 31.3, "PBEsol": 29.7, "LAK": 33.2}, "the_clean_boundary": {"r²SCAN_energy_J_m2": 1.13, "specific_resistance_fOhm_m2": {"r²SCAN": 2.97, "PBEsol": 2.86, "LAK": 3.09}}, "added_resistance": {"fOhm_m2": {"r²SCAN": 0.16, "PBEsol": 0.12, "LAK": 0.23}, "as_percent_of_the_clean": {"r²SCAN": 5.5, "PBEsol": 4.1, "LAK": 7.4}, "agreement": "Every method has the resistance rise.", "fOhm_m2_on_every_other_k_point": {"r²SCAN": 0.15, "PBEsol": 0.1, "LAK": 0.21}}, "the_boundary": {"about": "In r²SCAN, against the perfect crystal with as many atoms. An atom is disturbed if its dozen or so nearest neighbours lie, as a root mean square, over 0.23 Å from their places on either side, where one of the wrong element counts as missing. Those counts, the distances and the holes are of the host's atoms alone. A guest's neighbours reach to 1.25 times its shortest bond to another element, allowing for the atoms' sizes.", "guests": [{"height_over_the_boundary's_plane_A": -3.1, "neighbours_A": [["Si", 1.75], ["Si", 1.96], ["Co", 1.97], ["Si", 2.0], ["Co", 2.23], ["Co", 2.26]], "Voronoi_volume_A3": 9.5}], "the_guest_in_the_bulk": {"sort": "an added atom, 0.3 Å from a site of Co, which leaves 1 Co over 1 Å from any site", "neighbours_A": [["Si", 2.09], ["Si", 2.11], ["Si", 2.11], ["Si", 2.11], ["Si", 2.24], ["Si", 2.59], ["Si", 2.59]], "Voronoi_volume_A3": 10.4}, "farthest_that_a_host_atom_moved_A": 0.67, "with_the_guests": {"repeat's_area_A2": 100.9, "excess_volume_A3_per_A2": 0.24, "disturbed_atoms_per_nm2": 67.4, "thickness_of_their_layer_A": 8.9, "change_in_pairs_within_2.48_A_per_nm2": {"Si–Si": 8.9, "Si–Co": -15.9, "Co–Co": 0.0}, "shortest_distances_A": {"Si–Si": {"here": 2.3, "in_the_bulk": 2.66}, "Si–Co": {"here": 2.12, "in_the_bulk": 2.3}, "Co–Co": {"here": 2.56, "in_the_bulk": 3.76}}, "roomiest_hole's_distance_to_its_atoms_A": {"here": 2.31, "in_the_bulk": 2.3}}, "clean": {"repeat's_area_A2": 100.9, "excess_volume_A3_per_A2": 0.18, "disturbed_atoms_per_nm2": 66.4, "thickness_of_their_layer_A": 9.1, "change_in_pairs_within_2.48_A_per_nm2": {"Si–Si": 5.9, "Si–Co": -12.9, "Co–Co": 0.0}, "shortest_distances_A": {"Si–Si": {"here": 2.29, "in_the_bulk": 2.66}, "Si–Co": {"here": 2.17, "in_the_bulk": 2.3}, "Co–Co": {"here": 2.54, "in_the_bulk": 3.76}}, "roomiest_hole's_distance_to_its_atoms_A": {"here": 2.3, "in_the_bulk": 2.3}}}, "structure": {"repeat_in_the_plane_A": [[7.5173, 0.0, 0.0], [1.8793, 13.4211, 0.0]], "lower_crystal": {"fills_the_heights_below_A": 0.0, "vectors_A": [[-3.7586, 0.0, 0.0], [-1.8793, -13.4211, 0.0], [0.0, 5.2632, 0.7443]], "atoms_A": [["Co", 3.759, 10.79, -0.372], ["Si", 1.879, 12.105, -0.186], ["Si", -1.879, 14.737, 0.186]]}, "atoms_between_A": [["Si", 7.535, 1.306, 0.144], ["Si", 3.77, 1.302, 0.182], ["Co", 5.67, 2.644, 0.372], ["Co", 1.902, 2.661, 0.388], ["Si", 3.801, 4.001, 0.657], ["Si", 7.546, 3.997, 0.669], ["Si", 7.54, 6.56, 0.991], ["Si", 3.793, 6.559, 0.993], ["Co", 5.657, 7.876, 1.019], ["Co", 1.899, 7.864, 1.025], ["Si", 7.53, 9.186, 1.254], ["Si", 3.766, 9.19, 1.261], ["Si", 7.471, 11.754, 1.688], ["Si", 3.727, 11.75, 1.718], ["Co", 5.551, 13.069, 1.911], ["Si", 5.521, 0.984, 1.922], ["Co", 9.336, 13.142, 1.961], ["Si", 1.866, 1.099, 1.994], ["Si", 5.696, 3.693, 2.418], ["Si", 2.017, 3.754, 2.431], ["Si", 5.72, 6.466, 2.832], ["Si", 1.962, 6.43, 2.834], ["Co", 7.59, 5.078, 2.834], ["Co", 3.865, 5.097, 2.849], ["Si", 5.651, 8.995, 2.923], ["Si", 1.88, 8.939, 2.941], ["C", 0.384, 1.454, 3.284], ["Co", 7.518, 10.154, 3.449], ["Co", 3.764, 10.118, 3.48], ["Si", 1.895, 11.363, 3.526], ["Si", 5.633, 11.517, 3.612], ["Si", 3.847, 0.612, 3.976], ["Co", 5.792, 1.853, 4.005], ["Si", 7.657, 3.234, 4.08], ["Co", 2.087, 1.981, 4.128], ["Si", 3.919, 3.203, 4.166], ["Si", 7.245, 0.138, 4.228], ["Si", 7.616, 6.595, 4.568], ["Si", 3.863, 6.599, 4.574], ["Co", 5.751, 7.891, 4.829], ["Co", 1.983, 7.856, 4.849], ["Si", 3.818, 11.251, 5.442], ["Si", 7.564, 11.229, 5.448], ["Co", 7.609, 4.73, 5.749], ["Co", 3.89, 4.744, 5.767], ["Si", 5.768, 3.415, 5.783], ["Si", 1.999, 3.457, 5.839], ["Co", 5.698, 12.499, 5.887], ["Si", 1.963, 0.508, 5.892], ["Si", 5.639, 0.48, 5.937], ["Co", 1.958, 12.449, 5.999], ["Si", 3.839, 8.833, 6.069], ["Si", 7.597, 8.818, 6.097], ["Si", 5.747, 6.01, 6.208], ["Si", 1.984, 5.984, 6.238], ["Si", 5.692, 10.448, 6.953], ["Si", 1.944, 10.411, 6.979], ["Co", 5.715, 8.266, 7.357], ["Co", 1.966, 8.231, 7.394], ["Si", 3.782, 0.536, 7.686], ["Si", 0.068, 0.536, 7.7], ["Si", 5.716, 2.293, 7.795], ["Si", 1.961, 2.366, 7.898], ["Si", 7.616, 4.398, 7.993], ["Si", 3.84, 4.399, 8.001], ["Co", 5.708, 11.939, 8.539], ["Co", 1.964, 11.93, 8.551], ["Si", 5.725, 6.3, 8.601], ["Si", 1.966, 6.179, 8.633], ["Si", 7.603, 8.014, 8.847], ["Si", 3.84, 8.014, 8.855], ["Co", 7.573, 2.3, 9.084], ["Co", 3.869, 2.302, 9.086], ["Si", 5.722, 9.769, 9.33], ["Si", 1.966, 9.769, 9.35], ["Co", 5.726, 4.063, 9.501], ["Si", 7.595, 11.664, 9.757], ["Si", 3.84, 11.663, 9.77], ["Co", 7.574, 5.861, 9.816], ["Co", 3.878, 5.861, 9.818], ["Si", 3.846, 0.117, 10.176], ["Si", 0.084, 0.112, 10.182], ["Si", 1.962, 1.947, 10.486], ["Si", 5.722, 1.861, 10.506], ["Co", 7.604, 9.496, 10.596], ["Co", 3.843, 9.498, 10.603], ["Si", 7.681, 3.787, 10.869], ["Si", 3.769, 3.786, 10.871], ["Si", 1.966, 5.625, 11.194], ["Si", 5.726, 5.698, 11.256], ["Co", 3.846, 13.283, 11.426], ["Co", 7.6, 13.243, 11.445], ["Si", 3.848, 7.433, 11.573], ["Si", 7.603, 7.435, 11.573], ["Si", 5.723, 9.293, 11.943], ["Si", 1.965, 9.29, 11.947], ["Co", 5.725, 3.537, 12.056], ["Co", 1.966, 3.512, 12.155], ["Si", 3.848, 11.126, 12.294], ["Si", 7.606, 11.102, 12.299], ["Si", 1.97, 12.976, 12.73], ["Si", 5.717, 12.979, 12.73], ["Co", 1.967, 7.181, 12.863], ["Co", 5.726, 7.21, 12.903], ["Si", 5.727, 1.429, 13.086], ["Si", 1.97, 1.417, 13.109], ["Si", 7.586, 3.244, 13.435], ["Si", 3.862, 3.245, 13.436], ["Co", 5.722, 10.869, 13.613], ["Co", 1.973, 10.866, 13.614], ["Si", 5.728, 5.088, 13.802], ["Si", 1.972, 5.086, 13.821], ["Si", 7.611, 6.934, 14.194], ["Si", 3.841, 6.933, 14.195], ["Co", 7.593, 1.153, 14.39], ["Co", 3.863, 1.153, 14.394], ["Si", 1.974, 8.762, 14.558], ["Si", 5.729, 8.778, 14.58]], "upper_crystal": {"fills_the_heights_above_A": 14.751, "vectors_A": [[-3.7586, 0.0, 0.0], [1.8794, -13.4211, 0.0], [0.0, 3.6842, 0.7443]], "atoms_A": [["Co", 5.728, 9.822, 18.844], ["Si", 3.849, 10.085, 17.542], ["Si", 0.09, 10.611, 14.937]]}}, "notes_on_the_results": {"doubts": ["In r²SCAN, PBEsol and LAK: a crystal's potential in the slab strays from its bulk's by over 0.15 eV somewhere, so the slab may be too short."]}, "run_times": ["relaxations of the guest in the boundary's holes, on the learned potential PET-MAD (236 atoms): 1,039 s on 32 vCPUs (AMD EPYC).", "r²SCAN relaxation of the boundary with its guest, in our DFT code (236 atoms): 693 s on 16 vCPUs (Intel Xeon).", "r²SCAN single points of the grains' perfect crystals, in our DFT code (3 atoms): 8 s on one H200.", "r²SCAN relaxation of the clean boundary, in our DFT code (234 atoms): 9 s on one H200.", "relaxations of the guest in the perfect crystal's holes, on the learned potential PET-MAD (145 atoms): 310 s on 32 vCPUs (AMD EPYC).", "r²SCAN relaxation of the guest in the perfect crystal, in our DFT code, 8 runs (145 atoms): 11 to 16 s each on one H100.", "r²SCAN single point of the perfect supercell, in our DFT code, 2 runs (144 atoms): 8 to 59 s each on one H200.", "r²SCAN single point of the guest in the perfect crystal, in our DFT code, 4 runs (145 atoms): 69 to 75 s each on one H100.", "PBEsol relaxation of the bulk, in our DFT code (3 atoms): 7 s on 16 vCPUs (AMD EPYC).", "PBEsol single point of the guest in the perfect crystal, in our DFT code (145 atoms): 41 s on one H100.", "PBEsol single point of the perfect supercell, in our DFT code (144 atoms): 26 s on one H200.", "RPBE relaxation of the bulk, in our DFT code (3 atoms): 10 s on 16 vCPUs (AMD EPYC).", "RPBE single point of the guest in the perfect crystal, in our DFT code (145 atoms): 44 s on one H100.", "RPBE single point of the perfect supercell, in our DFT code (144 atoms): 36 s on one H200.", "r²SCAN single point of the bicrystal with its guests, in our DFT code (236 atoms): 1,877 s on 32 vCPUs (AMD EPYC 9755).", "r²SCAN single points of the grains' perfect crystals, in our DFT code (3 atoms): 17 s on one H100.", "PBEsol single point of the bicrystal with its guests, in our DFT code (236 atoms): 1,895 s on 32 vCPUs (Intel Xeon).", "PBEsol single points of the grains' perfect crystals, in our DFT code (3 atoms): 12 s on one H100.", "RPBE single point of the bicrystal with its guests, in our DFT code (236 atoms): 1,522 s on 32 vCPUs (Intel Xeon).", "RPBE single points of the grains' perfect crystals, in our DFT code (3 atoms): 12 s on one H100.", "r²SCAN single point of the bicrystal, in our DFT code (234 atoms): 55 s on one H100.", "PBEsol single point of the bicrystal, in our DFT code (234 atoms): 28 s on one H100.", "RPBE single point of the bicrystal, in our DFT code (234 atoms): 45 s on one H100.", "r²SCAN transmission in our DFT code, 2 runs (357 to 358 atoms): 184 to 202 s each on one H100.", "PBEsol transmission in our DFT code, 2 runs (357 to 358 atoms): 174 to 199 s each on one H100.", "LAK transmission in our DFT code, 2 runs (357 to 358 atoms): 196 to 200 s each on one H100.", "r²SCAN relaxation of the boundary with its guests taken out again, in our DFT code (234 atoms): 184 s on 16 vCPUs (AMD EPYC)."]}